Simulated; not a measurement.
{"formula": "Sr6Si2O", "space_group": "P2_1/c", "property": "Bader charges", "method": {"name": "r²SCAN, with Bader's analysis of the density", "program": "our DFT code", "known_error": "In our tests on over 100 crystals, our DFT code's and VASP's mean charges of an element differed by 0.01 e in the median, and by about 0.3 e at most, in perchlorates, where our DFT code's match a calculation with all the electrons."}, "notes": ["A Bader charge is not an oxidation state: in a salt it's usually smaller, and in an alloy it also counts how the atoms share the space.", "Our own script averages the atoms' charges, and gives any maximum of the density on a bond between two like atoms of a non-metal or metalloid to those atoms."], "caution": "The crystal's structure or ground state is in some doubt; see the notes after the results.", "structure": {"cell": {"a": 7.205, "b": 7.627, "c": 12.574, "beta": 124.84}, "sites": [["Sr", "4e", 0.1511, 0.0254, 0.2421], ["Sr", "4e", 0.2358, 0.7052, 0.0486], ["Sr", "4e", 0.3409, 0.1868, 0.0482], ["Si", "4e", 0.2692, 0.0672, 0.7503], ["O", "2a", 0, 0, 0]], "relaxed_in": "r²SCAN", "starting_structure": "a calculated one from the Alexandria database"}, "values": {"mean_charges_e": {"Sr": 1.25, "Si": -2.53, "O": -1.57}, "mean_basin_volumes_Å3": {"Sr": 23.5, "Si": 55.1, "O": 18.2}, "electrons_outside_the_atoms_per_formula_unit": 0.86}, "ground_state": {"method": "r²SCAN", "program": "our DFT code", "energy_above_hull_meV_per_atom": 72, "magnetic_order": "none", "kind_of_order_is_decided_in_this_method": false}, "notes_on_the_results": {"notes": ["The density has maxima away from the nuclei, whose 0.86 electrons per formula unit belong to no atom.", "The basins leave out 5% of the cell, where the density is under 0.001 electrons per bohr³ or belongs to no atom.", "The remaining notes are on the crystal's structure and ground state.", "A rougher run with a net moment of 2 μB held in the primitive cell lay 6.3 meV per atom lower, so a state with moments probably lies lower.", "In r²SCAN, a gap as narrow as this crystal's is often half the real one, or less."]}, "run_times": {"this_property": ["Our DFT code, r²SCAN single point with Bader charges (18 atoms, 72 k-points): 13 s on 16 vCPUs (AMD EPYC)."]}}